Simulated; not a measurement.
{"formula": "Hf2Cr4Zn3C3", "space_group": "C2/c", "property": "electric field gradients and quadrupole couplings", "method": {"name": "r²SCAN", "program": "dft", "known_error": "In our tests on 74 crystals, none a known magnet or with a U, 83 quadrupole couplings lay typically 10% from the measured ones, but small ones can be far off, and in four salts with nearly degenerate d orbitals Fe's Mössbauer splittings were mostly 1.6 to 3 times too large."}, "notes": ["The gradients are for atoms at rest. Vzz is the tensor's principal value of largest size. A coupling is the size of eQVzz/h, for the isotope's tabulated quadrupole moment Q (Stone, IAEA, INDC(NDS)-0833, 2021). A site's number counts its element's sites in the structure's order.", "Spin–orbit coupling is left out, which can move the gradients at and beside Hf. In our tests it moved some heavy elements' by next to nothing, and Bi's in Bi₂Se₃ by over half.", "The gradients are those of the magnetic state, whose order, uneven filling of the orbitals or slight distortion can give a site a gradient or an asymmetry that the structure's symmetry forbids. Where it makes a site's atoms differ, the largest is given. An NQR line leaves out the hyperfine field of that order, which would split it.", "The remaining notes are on the crystal's structure and ground state.", "r²SCAN puts the magnetic metals Cr, Fe and Co too low in energy beside many of their compounds, so one that has been made can seem unstable, most of all where that element is among its competing phases.", "r²SCAN can give a metal moments that are too large, or that the real one lacks, and can choose the wrong order."], "caution": "Some of these results are doubtful; see the notes after them.", "structure": {"cell": {"a": 8.967, "b": 5.172, "c": 13.234, "beta": 103.26}, "sites": [["Hf", "8f", 0.043, 0.0804, 0.8891], ["Cr", "8f", 0.1091, 0.4096, 0.076], ["Cr", "8f", 0.2278, 0.42, 0.4238], ["Zn", "4e", 0, 0.436, 0.25], ["Zn", "8f", 0.2413, 0.1565, 0.2516], ["C", "4c", 0.25, 0.25, 0], ["C", "8f", 0.0847, 0.2547, 0.5]], "relaxed_in": "r²SCAN", "starting_structure": "a calculated one from the Open Quantum Materials Database"}, "values": {"sites": {"Hf": {"Vzz_1e21_V_per_m2": 6.12, "asymmetry": 0.6, "isotope": "177Hf", "quadrupole_coupling_size_MHz": 499, "highest_NQR_line_MHz": 103}, "Cr1": {"Vzz_1e21_V_per_m2": -1.29, "asymmetry": 0.51, "isotope": "53Cr", "quadrupole_coupling_size_MHz": 4.67, "highest_NQR_line_MHz": 2.43}, "Cr2": {"Vzz_1e21_V_per_m2": -1.13, "asymmetry": 0.22, "isotope": "53Cr", "quadrupole_coupling_size_MHz": 4.09, "highest_NQR_line_MHz": 2.06}, "Zn1": {"Vzz_1e21_V_per_m2": -5.16, "asymmetry": 0.32, "Vzz_axis": "at 89° to its shortest bond (to Zn)", "isotope": "67Zn", "quadrupole_coupling_size_MHz": 15.2, "highest_NQR_line_MHz": 4.48}, "Zn2": {"Vzz_1e21_V_per_m2": -5.5, "asymmetry": 0.35, "Vzz_axis": "at 89° to its shortest bond (to Zn)", "isotope": "67Zn", "quadrupole_coupling_size_MHz": 16.2, "highest_NQR_line_MHz": 4.76}, "C1": {"Vzz_1e21_V_per_m2": 0.45, "asymmetry": 0.16}, "C2": {"Vzz_1e21_V_per_m2": 0.45, "asymmetry": 0.4}}}, "ground_state": {"method": "r²SCAN", "program": "dft", "energy_above_hull_meV_per_atom": 68, "magnetic_order": "antiferromagnetic"}, "notes_on_the_results": {"notes": ["At Hf, Cr1, Cr2, C1 and C2, a coarser mesh of k-points may change the gradient by up to a quarter, or by 0.04 × 10²¹ V/m² where it is small."]}, "run_times": {"this_property": ["r²SCAN single point with electric field gradients, 2 runs (24 atoms, spin-polarised): 4.2 min (300 k-points) and 8.2 min (676 k-points) on 16 vCPUs (Intel Xeon)."]}}